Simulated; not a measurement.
{"formula": "Sr3Rh4Cu2", "space_group": "C2/m", "property": "magnetic ground state among collinear orders", "method": {"name": "r²SCAN", "program": "dft", "known_error": "On metals with no moment on V to Ni or in an f shell in our tests, it told rightly whether a magnet has a net moment or is an antiferromagnet in 4 of 7, gave moments to 7 of 18 that have no magnetic order, and made weak magnets' moments several times too large. Its competing phases and elements may have used any of our builds. Put on one zero, their energies agreed within 0.13 meV per atom in nine of ten, but about one magnetic run in fifty ended in another state."}, "notes": ["The moments are spins alone, and a site's is that within a sphere whose radius is about 0.4 of its atom's shortest bond.", "A label such as Rh1 counts that element's sites, in the structure's order."], "caution": "Some of these results are doubtful; see the notes after them.", "structure": {"cell": {"a": 10.801, "b": 4.407, "c": 8.423, "beta": 104.11}, "sites": [["Sr", "2a", 0, 0, 0], ["Sr", "4i", 0.3756, 0, 0.6242], ["Rh", "4i", 0.0846, 0, 0.6309], ["Rh", "4i", 0.243, 0, 0.9182], ["Cu", "4i", 0.3291, 0, 0.2306]], "relaxed_in": "r²SCAN", "starting_structure": "a calculated one from the Alexandria database"}, "values": {"magnetic_order": "antiferromagnetic", "kind_of_order_is_decided_in_this_method": false, "net_moment_μB_per_formula_unit": 0.0, "site_moments_μB": {"Rh1": [0.45, -0.45], "Rh2": [0.37, -0.37]}, "list_of_orders": [{"order": "the ground state's order (spins opposed in none of the Rh2–Rh2 pairs at 2.58 Å, all of the Rh1–Rh1 pairs at 5.14 Å and all of the Rh2–Rh2 pairs at 5.39 Å)", "energy_meV_per_magnetic_atom": -1.1}, {"order": "parallel spins", "energy_meV_per_magnetic_atom": 0}, {"order": "spins opposed in half of the Rh2–Rh2 pairs at 2.58 Å, half of the Rh1–Rh1 pairs at 5.14 Å and none of the Rh2–Rh2 pairs at 5.39 Å", "energy_meV_per_magnetic_atom": 4.3}]}, "ground_state": {"method": "r²SCAN", "program": "dft", "energy_above_hull_meV_per_atom": 32}, "notes_on_the_results": {"notes": ["By their coarse meshes of k-points, the list's energies can be several meV off.", "The magnetic order is undecided, since the lowest states are too close to rank with confidence. One of them has a net moment of 1.3 μB per formula unit, and the values are for another. Spins are parallel out to 5.09 Å, and opposed in all of the Rh1–Rh1 pairs at 5.13 Å and in all of the Rh1–Rh2 pairs at 5.36 Å. DFT often gives a metal weak moments that the real one lacks, so this one's may not be real.", "This is the lowest state found from 25 collinear starts. The list's distances and energies, per Rh, are from rougher runs with fewer k-points, on the structure relaxed from parallel spins. With the two compared states relaxed and with the full k-points, this state lies 0.9 meV per Rh below parallel spins. The list leaves out further states, from +4.7 up.", "The ground state leaves out spin–orbit coupling, which is strong on Rh, and can change or remove the moments, and with them the order and any gap."]}}